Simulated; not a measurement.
{"formula": "Zr2VNi", "space_group": "P4/mmm", "property": "optical response and colour of a metal", "method": {"name": "r²SCAN", "program": "dft", "known_error": "In our tests on 21 metals, its reflectance near 633 nm missed the measured one by 4 percentage points in the median, but by 19 to 28 in copper, TiN and AuAl₂, and in an earlier test by 38 in VN."}, "notes": ["The spectrum is that of independent particles, without local fields or spin–orbit coupling. The free electrons' damping isn't calculated, but taken as 0.1 eV. The transitions between bands are smeared by 0.1 eV, and their lifetimes, which would smooth peaks and dips, are left out.", "A reflectance is a flat surface's at normal incidence, and the colour is that of its mirror reflection in daylight. They and ε are means over polarisations. The film is free-standing and has that mean ε, and the sunlight is AM1.5G. The sphere is far smaller than the wavelength, and a value for a range is a mean over photon energy. The dip is the lowest clear local minimum from 390 to 750 nm, and its place is only rough.", "These are the figures of the magnetic order that is given, and can change much with that order. The plasma energy and colour can be far off if the moments are false.", "The lowest plasmon is taken as the first energy at which ε₁ rises through zero with an ε₂ under 2, or under 5 if that zero is sharp. The strongest peak of energy loss can lie far higher. Over 8 eV ε₁ often grazes zero, so the plasmon can be many eV wide, and another zero could have counted. Its energy hasn't been tested against measurement.", "The remaining notes are on the crystal's structure and ground state.", "r²SCAN can give a metal moments that are too large, or that the real one lacks, and can choose the wrong order."], "structure": {"cell": {"a": 3.3, "c": 6.478}, "sites": [["Zr", "2g", 0, 0, 0.2619], ["V", "1c", 0.5, 0.5, 0], ["Ni", "1d", 0.5, 0.5, 0.5]], "relaxed_in": "r²SCAN", "starting_structure": "a calculated one from the Alexandria database"}, "values": {"unscreened_plasma_energy_of_free_electrons_eV": 3.09, "least_unscreened_plasma_energy_over_polarisations_eV": 2.81, "polarisation_of_plasmon_and_onset": "across c", "lowest_plasmon_eV": 11.13, "interband_onset_eV": null, "reflectance_percent": {"450 nm": 45, "550 nm": 55, "633 nm": 57, "650 nm": 57}, "permittivity_at_633_nm": {"ε1": -1.9, "ε2": 23}, "dip_in_reflectance": {"wavelength_nm": 460, "reflectance_percent": 45}, "interband_ε2": {"0.5 eV": 91, "0.75 eV": 49, "1 eV": 28, "1.25 eV": 26, "1.5 eV": 29, "2 eV": 22, "3 eV": 16, "5 eV": 11}, "plasmonic_quality_−ε1/ε2_at_633_nm": 0.08, "colour_CIELAB": {"L*": 79, "a*": 1, "b*": 9, "C*": 9}, "sunlight_absorbed_by_an_opaque_piece_percent": 42, "daylight_through_a_10_nm_film_percent": 24, "width_of_hyperbolic_range_eV": 0.0, "absorption_of_a_small_sphere_in_water_um2_per_um3": {"400 to 700 nm": 15, "700 to 1350 nm": 5.2}, "mean_interband_ε2_from_800_to_2500_nm": 40}, "ground_state": {"method": "r²SCAN", "program": "dft", "energy_above_hull_meV_per_atom": 65, "magnetic_order": "antiferromagnetic"}, "notes_on_the_results": {"notes": ["The free electrons' plasma energy is 3.09 eV (3.2 across c and 2.8 along c). The plasmon is given for light polarised across c, where the crystal conducts best. That polarisation's ε₁ first rises through zero at 1.15 eV, but with an ε₂ of 25 that is too damped to count as a plasmon. The lowest zero that is sharp, or has little loss, is the plasmon at 11.13 eV.", "For light polarised across c, the ε₂ of the transitions between bands is already over 1 at 0.3 eV, the lowest energy that is looked at, so no onset is given. A clear window, in which it stays under 1 just above the plasmon, is looked for only where the plasmon lies under 5 eV.", "At 633 nm, by axis, ε is −3.7 + 24i across c and 1.5 + 20i along c. Depending on the polarisation, it reflects 60% across c and 52% along c, a contrast of 7 points by the unrounded values.", "The absorption of a small sphere of it in water has no strong, clear peak between 0.5 and 5 eV, but rises to 47 μm² per μm³ by 5 eV. The sphere's plasmon needs ε₁ near −3.5 and a small ε₂.", "From 1.55 eV to 2.21 eV, ε₁ is negative for one polarisation and positive for another, and that is the widest of several such stretches. But to count as hyperbolic it has to be larger in size than ε₂ in both, and no such range is 0.05 eV wide. Within that stretch it comes nearest at 2.04 eV, where ε is −5.1 + 22i across c and 2.3 + 21i along c."]}, "run_times": {"this_property": ["r²SCAN single point with independent-particle optics (8 atoms, 1,568 k-points, 392-point k-mesh for the optics, 139 bands, k·p interpolation between the k-points, spin-polarised): 2.2 min on 16 vCPUs (Intel Xeon)."]}}